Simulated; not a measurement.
{"material": "amorphous Ca₀.₈Si₀.₂O₁.₂ on Si", "family": "amorphous insulators on silicon, germanium and other cubic channels", "design": {"channel": "Si", "host": "Ca", "guest": "Si", "share": 0.2, "nitrogen": 0}, "what": "one periodic stack of amorphous Ca₀.₈Si₀.₂O₁.₂ and Si(001), with two interfaces", "formula": "Ca44O82Si99", "method": "A stack is periodic, with two abrupt interfaces on Si(001), and has no native oxide, interlayer, hydrogen or fixed charge. The insulator has just enough extra anions to take the electrons of the faces' cut bonds. The insulator was melted and quenched between the faces by the learned potential PET-MAD, with every mass set to 25 u, under restraints that keep the channel whole, its back bonds free of anions, the anions apart and the film unpolarised. Then r²SCAN relaxed it for up to about eight steps at one k-point, with the channel's inner planes held, and lined up the two sides by the potentials at their atoms. The insulator's edges are medians over 6 cells of the glass alone, which PET-MAD quenched and r²SCAN relaxed. They are from PBE0 with 1/ε∞ of exact exchange, in one snapshot of PET-MAD's zero-point and 300 K vibrations. The channel's edges are HSE06's at r²SCAN's lattice, with the valence edge raised as spin–orbit coupling raises r²SCAN's. The code is our DFT code, but for the channel's lattice and spin–orbit shift and the glass's ε∞, which are VASP's.", "check_against_measurements": {"summary": "This method failed its check, against internal photoemission from one group on 12 channels and photoemission from seven groups on silicon. Between channels, a change in the insulator's conduction edge over the channel's valence edge was 0.68 eV off (root mean square), where 0.5 was allowed and predicting no change gives 0.70. A change of insulator was 0.69 eV off for electrons, against 0.64, and 0.87 for holes, against 0.92. Without silica, both were about twice as far off as predicting no change. Against internal photoemission, the conduction edges of insulators other than silica lay 0.5 eV too low on silicon, on average, and 0.5 eV too high on germanium. Barriers for holes were 0.7 eV too high on average, and Al₂O₃'s and HfO₂'s on silicon 0.9 to 2.3 eV too high. Nine of the alloy channels weren't compared, SiGe among them. The channel's gap, which the barrier for electrons subtracts, is unchecked, as are the density, the permittivity and the bonds.", "properties": {}}, "caveats": ["The potential feels no long-range field, and it sets where the ions near the interface end up, and so the interface's dipole. Melting eight pairs again in r²SCAN moved their mean barriers by up to 0.7 eV, and the standard errors leave that out.", "A stack has a gap if r²SCAN gives it over 0.3 eV at its one k-point. The others are averaged in, and the mean is unsound if they are the majority.", "By our own rule, a cell is partly crystallised if its cations' strongest Bragg peak is over half a perfect crystal's. Glassy ones have 0.15 to 0.4 of it, and some lie between.", "The hybrid's gaps of these glasses can miss those of real films by about 2 eV either way. Silica's is 9.9 eV against a measured 8.9 (Afanas'ev and Stesmans, 2000)."], "this_stack": {"electron_barrier_ev": 1.678, "hole_barrier_ev": 3.116, "r2scan_gap_at_one_k_point_ev": 1.183}, "mean_of_all_stacks": {"electron_barrier_ev": 1.657, "hole_barrier_ev": 3.139, "percent_with_a_gap": 90.0}, "partly_crystallised": false, "strongest_bragg_peak_of_the_cations": 0.16, "mean_atom_of_the_channel_faces": {"bonds_to_insulator_anions": 2.0, "bonds_to_insulator_cations": 0.0, "bonds_along_the_face": 0.0, "share_with_under_four_bonds": 0.0}, "largest_force_left_ev_angstrom": 0.058, "quench_ps": 13.8, "structure_from_learned_potential": {"lattice_angstrom": [[10.88, 0.0, 0.0], [0.0, 10.88, 0.0], [0.0, 0.0, 33.285]], "sites_fractional": [["Si", 0.9809, 0.9745, 0.4155], ["Si", 0.2606, 0.2744, 0.4079], ["Si", 0.0309, 0.5221, 0.4137], ["Si", 0.2282, 0.7396, 0.4083], ["Si", 0.5221, 0.018, 0.4086], ["Si", 0.7362, 0.2293, 0.4076], ["Si", 0.4772, 0.4735, 0.4145], ["Si", 0.776, 0.7642, 0.4074], ["Si", 0.1263, 0.3839, 0.3675], ["Si", 0.373, 0.1257, 0.3692], ["Si", 0.118, 0.8764, 0.3685], ["Si", 0.377, 0.6244, 0.3716], ["Si", 0.6241, 0.3767, 0.3697], ["Si", 0.8819, 0.1202, 0.3705], ["Si", 0.6311, 0.875, 0.3684], ["Si", 0.8862, 0.6234, 0.369], ["Si", 0.0015, 0.251, 0.3285], ["Si", 0.2487, 0.0, 0.3281], ["Si", 0.0005, 0.7504, 0.3262], ["Si", 0.2539, 0.505, 0.3271], ["Si", 0.5004, 0.2504, 0.3276], ["Si", 0.7533, 0.002, 0.3272], ["Si", 0.5008, 0.7491, 0.3289], ["Si", 0.7518, 0.5011, 0.3286], ["Si", 0.125, 0.125, 0.286], ["Si", 0.375, 0.375, 0.286], ["Si", 0.125, 0.625, 0.286], ["Si", 0.375, 0.875, 0.286], ["Si", 0.625, 0.125, 0.286], ["Si", 0.875, 0.375, 0.286], ["Si", 0.625, 0.625, 0.286], ["Si", 0.875, 0.875, 0.286], ["Si", 0.0, 0.0, 0.2451], ["Si", 0.25, 0.25, 0.2451], ["Si", 0.0, 0.5, 0.2451], ["Si", 0.25, 0.75, 0.2451], ["Si", 0.5, 0.0, 0.2451], ["Si", 0.75, 0.25, 0.2451], ["Si", 0.5, 0.5, 0.2451], ["Si", 0.75, 0.75, 0.2451], ["Si", 0.125, 0.375, 0.2043], ["Si", 0.375, 0.125, 0.2043], ["Si", 0.125, 0.875, 0.2043], ["Si", 0.375, 0.625, 0.2043], ["Si", 0.625, 0.375, 0.2043], ["Si", 0.875, 0.125, 0.2043], ["Si", 0.625, 0.875, 0.2043], ["Si", 0.875, 0.625, 0.2043], ["Si", 0.0, 0.25, 0.1634], ["Si", 0.25, 0.0, 0.1634], ["Si", 0.0, 0.75, 0.1634], ["Si", 0.25, 0.5, 0.1634], ["Si", 0.5, 0.25, 0.1634], ["Si", 0.75, 0.0, 0.1634], ["Si", 0.5, 0.75, 0.1634], ["Si", 0.75, 0.5, 0.1634], ["Si", 0.125, 0.125, 0.1226], ["Si", 0.375, 0.375, 0.1226], ["Si", 0.125, 0.625, 0.1226], ["Si", 0.375, 0.875, 0.1226], ["Si", 0.625, 0.125, 0.1226], ["Si", 0.875, 0.375, 0.1226], ["Si", 0.625, 0.625, 0.1226], ["Si", 0.875, 0.875, 0.1226], ["Si", 0.9993, 0.0006, 0.0803], ["Si", 0.2503, 0.2495, 0.0797], ["Si", 0.0062, 0.4942, 0.0816], ["Si", 0.2481, 0.7516, 0.0838], ["Si", 0.5018, 0.9984, 0.0821], ["Si", 0.7515, 0.2499, 0.0816], ["Si", 0.5028, 0.4977, 0.0808], ["Si", 0.7525, 0.7479, 0.0805], ["Si", 0.1307, 0.3763, 0.0366], ["Si", 0.3751, 0.1179, 0.0403], ["Si", 0.1246, 0.8694, 0.041], ["Si", 0.3726, 0.6287, 0.0442], ["Si", 0.6316, 0.3738, 0.0388], ["Si", 0.8771, 0.1301, 0.0389], ["Si", 0.6294, 0.8785, 0.0402], ["Si", 0.8811, 0.6174, 0.0414], ["Si", 0.9899, 0.2642, 0.9955], ["Si", 0.2705, 0.9674, 0.9999], ["Si", 0.0171, 0.7267, 0.0002], ["Si", 0.2372, 0.5337, 0.9988], ["Si", 0.5163, 0.2294, 0.0014], ["Si", 0.7303, 0.0274, 0.9982], ["Si", 0.4847, 0.7626, 0.0039], ["Si", 0.7856, 0.475, 0.998], ["O", 0.125, 0.6295, 0.9848], ["O", 0.0328, 0.0135, 0.4598], ["O", 0.8852, 0.3691, 0.9823], ["O", 0.7794, 0.9834, 0.9542], ["Ca", 0.1277, 0.7762, 0.5879], ["Ca", 0.9988, 0.9843, 0.9424], ["Ca", 0.6092, 0.079, 0.9107], ["Ca", 0.0825, 0.4992, 0.5405], ["O", 0.1958, 0.9555, 0.7138], ["O", 0.263, 0.7246, 0.6412], ["O", 0.4472, 0.8051, 0.6865], ["Ca", 0.6654, 0.5754, 0.8078], ["Ca", 0.6021, 0.1457, 0.4889], ["O", 0.6244, 0.0078, 0.5339], ["O", 0.8291, 0.2484, 0.7365], ["Si", 0.9271, 0.8733, 0.8243], ["Ca", 0.1337, 0.0901, 0.563], ["Ca", 0.6703, 0.8478, 0.7691], ["O", 0.7777, 0.7682, 0.5243], ["O", 0.2931, 0.3714, 0.8845], ["O", 0.9495, 0.7886, 0.9623], ["O", 0.1037, 0.7056, 0.5245], ["O", 0.3803, 0.113, 0.6783], ["O", 0.3433, 0.952, 0.7957], ["O", 0.5463, 0.6939, 0.9666], ["Ca", 0.9561, 0.8355, 0.5032], ["O", 0.0613, 0.7889, 0.8155], ["O", 0.5933, 0.8665, 0.897], ["O", 0.7491, 0.7337, 0.7194], ["O", 0.6709, 0.6359, 0.8815], ["Ca", 0.349, 0.746, 0.8185], ["O", 0.37, 0.3685, 0.4232], ["O", 0.6214, 0.9832, 0.7239], ["O", 0.9561, 0.9422, 0.5724], ["O", 0.1969, 0.7836, 0.8836], ["O", 0.638, 0.3443, 0.9008], ["Si", 0.4354, 0.2489, 0.6676], ["O", 0.1868, 0.2197, 0.4456], ["O", 0.0261, 0.6118, 0.8704], ["Ca", 0.7864, 0.6063, 0.5616], ["O", 0.736, 0.3136, 0.5978], ["Si", 0.3681, 0.6833, 0.675], ["Ca", 0.2871, 0.6732, 0.4964], ["O", 0.0266, 0.3312, 0.8175], ["O", 0.8326, 0.539, 0.7666], ["O", 0.7693, 0.4263, 0.5258], ["O", 0.2761, 0.2909, 0.8076], ["Ca", 0.2831, 0.2114, 0.9311], ["O", 0.4833, 0.9845, 0.4545], ["O", 0.3485, 0.3449, 0.6918], ["O", 0.9749, 0.6323, 0.711], ["O", 0.4268, 0.6935, 0.8843], ["O", 0.5713, 0.2762, 0.5403], ["Ca", 0.2553, 0.4446, 0.6382], ["O", 0.3101, 0.5064, 0.9579], ["Si", 0.6241, 0.3084, 0.8538], ["O", 0.1378, 0.4338, 0.7588], ["Ca", 0.6052, 0.1378, 0.5953], ["O", 0.8044, 0.0009, 0.6356], ["O", 0.5435, 0.5091, 0.7617], ["O", 0.0344, 0.094, 0.6298], ["O", 0.0838, 0.3418, 0.6585], ["O", 0.2154, 0.0022, 0.956], ["Ca", 0.1235, 0.7759, 0.6952], ["O", 0.5336, 0.509, 0.457], ["Si", 0.9489, 0.973, 0.6216], ["O", 0.4521, 0.2889, 0.9629], ["Ca", 0.1452, 0.9938, 0.7764], ["Ca", 0.7452, 0.4874, 0.4618], ["Ca", 0.9976, 0.2565, 0.4767], ["O", 0.9763, 0.4632, 0.4547], ["Ca", 0.2415, 0.5731, 0.8983], ["O", 0.054, 0.2827, 0.543], ["O", 0.5833, 0.2685, 0.6787], ["O", 0.6266, 0.127, 0.4179], ["Ca", 0.8987, 0.6535, 0.6441], ["Si", 0.5656, 0.7407, 0.8717], ["O", 0.7852, 0.5063, 0.6899], ["Ca", 0.7366, 0.1188, 0.694], ["Ca", 0.6711, 0.3825, 0.7354], ["O", 0.4435, 0.7543, 0.5287], ["O", 0.6336, 0.161, 0.8457], ["O", 0.8156, 0.7914, 0.8112], ["O", 0.282, 0.4971, 0.5658], ["Si", 0.0646, 0.7545, 0.8658], ["O", 0.8765, 0.8665, 0.4274], ["O", 0.3818, 0.8667, 0.9866], ["O", 0.597, 0.496, 0.5753], ["Ca", 0.4415, 0.6296, 0.582], ["Ca", 0.3616, 0.8847, 0.9151], ["O", 0.7139, 0.693, 0.4439], ["O", 0.4046, 0.0778, 0.8951], ["Ca", 0.8635, 0.2093, 0.8006], ["Ca", 0.0159, 0.5473, 0.8012], ["Ca", 0.727, 0.8866, 0.5767], ["O", 0.1175, 0.1906, 0.7566], ["O", 0.2876, 0.6418, 0.7138], ["Ca", 0.4218, 0.9514, 0.5496], ["O", 0.4186, 0.2737, 0.6188], ["Ca", 0.8033, 0.4761, 0.8954], ["Ca", 0.3491, 0.9386, 0.6401], ["O", 0.7346, 0.3816, 0.8307], ["O", 0.7804, 0.2688, 0.4525], ["Ca", 0.7354, 0.7624, 0.9419], ["O", 0.4857, 0.3491, 0.8363], ["Si", 0.8305, 0.6117, 0.7236], ["O", 0.2731, 0.8149, 0.4474], ["O", 0.5557, 0.7585, 0.8225], ["Ca", 0.4097, 0.9708, 0.7289], ["O", 0.5361, 0.9498, 0.6126], ["O", 0.9657, 0.54, 0.5935], ["O", 0.4465, 0.576, 0.6524], ["O", 0.7412, 0.5385, 0.9566], ["Ca", 0.1616, 0.1561, 0.686], ["Ca", 0.6048, 0.8101, 0.4894], ["Ca", 0.6432, 0.8418, 0.6656], ["O", 0.0452, 0.1943, 0.957], ["Ca", 0.521, 0.488, 0.9408], ["Ca", 0.3647, 0.307, 0.5502], ["O", 0.6179, 0.1244, 0.9844], ["Ca", 0.3509, 0.4744, 0.746], ["Si", 0.34, 0.393, 0.8394], ["O", 0.9441, 0.0088, 0.8074], ["Si", 0.6697, 0.3755, 0.5577], ["Ca", 0.9564, 0.3185, 0.6039], ["Ca", 0.2659, 0.0315, 0.4641], ["O", 0.9984, 0.8441, 0.6428], ["Si", 0.1364, 0.3082, 0.7854], ["Ca", 0.6281, 0.472, 0.6426], ["O", 0.9576, 0.8618, 0.875], ["O", 0.137, 0.6264, 0.4265], ["O", 0.7206, 0.7055, 0.6182], ["O", 0.3159, 0.1177, 0.5238], ["O", 0.2461, 0.935, 0.5844], ["Ca", 0.9789, 0.3926, 0.712], ["O", 0.3059, 0.5303, 0.8243], ["Ca", 0.4231, 0.111, 0.8307]]}, "structure_after_r2scan": {"lattice_angstrom": [[10.88, 0.0, 0.0], [0.0, 10.88, 0.0], [0.0, 0.0, 33.285]], "sites_fractional": [["Si", 0.9807, 0.9835, 0.4116], ["Si", 0.2703, 0.2828, 0.4088], ["Si", 0.0302, 0.5218, 0.4128], ["Si", 0.226, 0.7404, 0.4069], ["Si", 0.5188, 0.0193, 0.4094], ["Si", 0.7337, 0.2282, 0.407], ["Si", 0.4804, 0.4862, 0.4109], ["Si", 0.7828, 0.7653, 0.4071], ["Si", 0.1293, 0.3837, 0.3679], ["Si", 0.3744, 0.1283, 0.3695], ["Si", 0.1185, 0.8788, 0.3673], ["Si", 0.3736, 0.6276, 0.3694], ["Si", 0.6244, 0.3783, 0.3692], ["Si", 0.8784, 0.124, 0.3683], ["Si", 0.6274, 0.8722, 0.3703], ["Si", 0.8871, 0.6236, 0.3679], ["Si", 0.003, 0.2527, 0.328], ["Si", 0.2505, 0.002, 0.3278], ["Si", 0.0014, 0.7512, 0.3255], ["Si", 0.2526, 0.5047, 0.3262], ["Si", 0.5009, 0.251, 0.3273], ["Si", 0.7504, 0.999, 0.3274], ["Si", 0.5008, 0.7501, 0.3281], ["Si", 0.7524, 0.5011, 0.328], ["Si", 0.125, 0.125, 0.286], ["Si", 0.375, 0.375, 0.286], ["Si", 0.125, 0.625, 0.286], ["Si", 0.375, 0.875, 0.286], ["Si", 0.625, 0.125, 0.286], ["Si", 0.875, 0.375, 0.286], ["Si", 0.625, 0.625, 0.286], ["Si", 0.875, 0.875, 0.286], ["Si", 0.0, 0.0, 0.2451], ["Si", 0.25, 0.25, 0.2451], ["Si", 0.0, 0.5, 0.2451], ["Si", 0.25, 0.75, 0.2451], ["Si", 0.5, 0.0, 0.2451], ["Si", 0.75, 0.25, 0.2451], ["Si", 0.5, 0.5, 0.2451], ["Si", 0.75, 0.75, 0.2451], ["Si", 0.125, 0.375, 0.2043], ["Si", 0.375, 0.125, 0.2043], ["Si", 0.125, 0.875, 0.2043], ["Si", 0.375, 0.625, 0.2043], ["Si", 0.625, 0.375, 0.2043], ["Si", 0.875, 0.125, 0.2043], ["Si", 0.625, 0.875, 0.2043], ["Si", 0.875, 0.625, 0.2043], ["Si", 0.0, 0.25, 0.1634], ["Si", 0.25, 0.0, 0.1634], ["Si", 0.0, 0.75, 0.1634], ["Si", 0.25, 0.5, 0.1634], ["Si", 0.5, 0.25, 0.1634], ["Si", 0.75, 0.0, 0.1634], ["Si", 0.5, 0.75, 0.1634], ["Si", 0.75, 0.5, 0.1634], ["Si", 0.125, 0.125, 0.1226], ["Si", 0.375, 0.375, 0.1226], ["Si", 0.125, 0.625, 0.1226], ["Si", 0.375, 0.875, 0.1226], ["Si", 0.625, 0.125, 0.1226], ["Si", 0.875, 0.375, 0.1226], ["Si", 0.625, 0.625, 0.1226], ["Si", 0.875, 0.875, 0.1226], ["Si", 0.9978, 0.0008, 0.0804], ["Si", 0.2488, 0.2504, 0.08], ["Si", 0.004, 0.4957, 0.0814], ["Si", 0.248, 0.7507, 0.0839], ["Si", 0.5, 0.9991, 0.0823], ["Si", 0.75, 0.2507, 0.0809], ["Si", 0.5019, 0.4982, 0.0806], ["Si", 0.7514, 0.7485, 0.0804], ["Si", 0.1279, 0.3764, 0.0369], ["Si", 0.3707, 0.1171, 0.0407], ["Si", 0.121, 0.8668, 0.0417], ["Si", 0.3703, 0.6272, 0.0436], ["Si", 0.6276, 0.3741, 0.0377], ["Si", 0.8738, 0.1275, 0.0382], ["Si", 0.6255, 0.8776, 0.0404], ["Si", 0.877, 0.6172, 0.0407], ["Si", 0.9863, 0.2648, 0.9959], ["Si", 0.2653, 0.9654, 0.0009], ["Si", 0.0143, 0.7255, 0.9997], ["Si", 0.2328, 0.5327, 0.9986], ["Si", 0.5098, 0.2278, 0.0011], ["Si", 0.7227, 0.0253, 0.998], ["Si", 0.4809, 0.7633, 0.0036], ["Si", 0.7822, 0.4752, 0.9966], ["O", 0.1226, 0.6296, 0.9831], ["O", 0.0293, 0.0317, 0.4551], ["O", 0.8825, 0.3691, 0.9824], ["O", 0.7681, 0.9782, 0.9538], ["Ca", 0.0776, 0.7637, 0.5853], ["Ca", 0.9861, 0.9875, 0.9447], ["Ca", 0.5869, 0.0697, 0.9112], ["Ca", 0.0359, 0.4939, 0.5363], ["O", 0.1538, 0.9571, 0.7156], ["O", 0.2135, 0.7173, 0.6399], ["O", 0.4021, 0.8025, 0.682], ["Ca", 0.5952, 0.5461, 0.8073], ["Ca", 0.5899, 0.1544, 0.4896], ["O", 0.5978, 0.041, 0.5401], ["O", 0.7894, 0.2414, 0.7345], ["Si", 0.9027, 0.9052, 0.8297], ["Ca", 0.1003, 0.0714, 0.5603], ["Ca", 0.6313, 0.8467, 0.7702], ["O", 0.7155, 0.7707, 0.5256], ["O", 0.2615, 0.3663, 0.8832], ["O", 0.9459, 0.7882, 0.962], ["O", 0.04, 0.7001, 0.521], ["O", 0.335, 0.1056, 0.6734], ["O", 0.3163, 0.9524, 0.7951], ["O", 0.5431, 0.6941, 0.9664], ["Ca", 0.891, 0.8179, 0.4971], ["O", 0.0167, 0.799, 0.816], ["O", 0.5732, 0.8623, 0.8958], ["O", 0.7049, 0.7331, 0.719], ["O", 0.6442, 0.6294, 0.8805], ["Ca", 0.315, 0.7484, 0.8212], ["O", 0.3801, 0.378, 0.424], ["O", 0.5786, 0.9784, 0.7226], ["O", 0.9168, 0.9305, 0.5732], ["O", 0.1688, 0.7748, 0.8795], ["O", 0.6167, 0.346, 0.9004], ["Si", 0.3866, 0.2435, 0.6631], ["O", 0.1986, 0.2336, 0.4478], ["O", 0.983, 0.6147, 0.8686], ["Ca", 0.7495, 0.6124, 0.5629], ["O", 0.6938, 0.3204, 0.5943], ["Si", 0.3219, 0.6795, 0.6725], ["Ca", 0.2302, 0.683, 0.4968], ["O", 0.9893, 0.3409, 0.8169], ["O", 0.7779, 0.5533, 0.7712], ["O", 0.7329, 0.4359, 0.524], ["O", 0.2419, 0.2978, 0.8055], ["Ca", 0.2662, 0.2122, 0.9325], ["O", 0.4733, 0.9889, 0.4548], ["O", 0.2974, 0.3361, 0.6879], ["O", 0.9328, 0.6312, 0.7165], ["O", 0.4016, 0.6944, 0.8859], ["O", 0.5252, 0.2943, 0.5359], ["Ca", 0.2083, 0.4388, 0.6336], ["O", 0.3032, 0.5016, 0.9572], ["Si", 0.5963, 0.3028, 0.8547], ["O", 0.0984, 0.4421, 0.7582], ["Ca", 0.5516, 0.1527, 0.5944], ["O", 0.7745, 0.9945, 0.6376], ["O", 0.4972, 0.4848, 0.7562], ["O", 0.0106, 0.0781, 0.6283], ["O", 0.0348, 0.34, 0.6564], ["O", 0.2039, 0.999, 0.9577], ["Ca", 0.0829, 0.776, 0.6975], ["O", 0.5422, 0.5456, 0.4502], ["Si", 0.9158, 0.9627, 0.6221], ["O", 0.4423, 0.2836, 0.9625], ["Ca", 0.1192, 0.0064, 0.7784], ["Ca", 0.7498, 0.483, 0.4594], ["Ca", 0.9985, 0.2482, 0.4727], ["O", 0.9759, 0.462, 0.454], ["Ca", 0.2213, 0.5703, 0.8995], ["O", 0.0317, 0.2764, 0.5415], ["O", 0.5354, 0.2591, 0.673], ["O", 0.6257, 0.126, 0.4186], ["Ca", 0.8669, 0.6427, 0.6468], ["Si", 0.5409, 0.736, 0.8717], ["O", 0.7485, 0.5029, 0.6926], ["Ca", 0.6957, 0.1096, 0.6919], ["Ca", 0.6263, 0.3672, 0.729], ["O", 0.4047, 0.744, 0.5246], ["O", 0.6026, 0.1556, 0.8473], ["O", 0.774, 0.8647, 0.8142], ["O", 0.2347, 0.5021, 0.5599], ["Si", 0.0296, 0.7548, 0.8653], ["O", 0.8774, 0.8764, 0.4238], ["O", 0.3771, 0.8666, 0.986], ["O", 0.5599, 0.508, 0.5733], ["Ca", 0.393, 0.6269, 0.5783], ["Ca", 0.3369, 0.8814, 0.9157], ["O", 0.7521, 0.6968, 0.4488], ["O", 0.3812, 0.0722, 0.8954], ["Ca", 0.8322, 0.2117, 0.8001], ["Ca", 0.9708, 0.5577, 0.7982], ["Ca", 0.687, 0.8995, 0.5761], ["O", 0.078, 0.2013, 0.7553], ["O", 0.2473, 0.642, 0.7128], ["Ca", 0.3998, 0.9438, 0.5449], ["O", 0.3634, 0.2707, 0.6145], ["Ca", 0.7848, 0.4783, 0.8907], ["Ca", 0.3068, 0.9305, 0.6345], ["O", 0.7033, 0.3717, 0.829], ["O", 0.7818, 0.2692, 0.4513], ["Ca", 0.7283, 0.7612, 0.9395], ["O", 0.4577, 0.3468, 0.8364], ["Si", 0.7854, 0.6119, 0.7264], ["O", 0.269, 0.8151, 0.4463], ["O", 0.5239, 0.7463, 0.8221], ["Ca", 0.3694, 0.9664, 0.7258], ["O", 0.4979, 0.9452, 0.6104], ["O", 0.9309, 0.5381, 0.5929], ["O", 0.3993, 0.5712, 0.6499], ["O", 0.7386, 0.5367, 0.9545], ["Ca", 0.1224, 0.1536, 0.6847], ["Ca", 0.561, 0.7458, 0.4808], ["Ca", 0.6024, 0.8365, 0.6651], ["O", 0.0425, 0.1978, 0.9568], ["Ca", 0.5143, 0.4873, 0.9428], ["Ca", 0.3116, 0.3025, 0.544], ["O", 0.6116, 0.1233, 0.984], ["Ca", 0.3053, 0.4679, 0.7416], ["Si", 0.3106, 0.392, 0.8388], ["O", 0.9483, 0.0399, 0.8187], ["Si", 0.6277, 0.3861, 0.5549], ["Ca", 0.9157, 0.3153, 0.6006], ["Ca", 0.2541, 0.0334, 0.4619], ["O", 0.9625, 0.833, 0.6433], ["Si", 0.0992, 0.3168, 0.7851], ["Ca", 0.5933, 0.4965, 0.6407], ["O", 0.9329, 0.8679, 0.8789], ["O", 0.1352, 0.6274, 0.426], ["O", 0.685, 0.6889, 0.6228], ["O", 0.2816, 0.1072, 0.5236], ["O", 0.2144, 0.9088, 0.5766], ["Ca", 0.9392, 0.3855, 0.7119], ["O", 0.2865, 0.5325, 0.8252], ["Ca", 0.3979, 0.1071, 0.8316]]}, "definitions": "The barrier for holes is the channel's valence edge less the insulator's, and that for electrons is the insulator's conduction edge less the channel's. By our own rule, the glass's valence edge passes over one filled level for every 20 anions, which in oxides usually puts it 0.2 to 0.7 eV under the highest, and with nitrogen can put it further. Its conduction edge passes over up to as many empty levels that are spread over fewer than ten atoms.", "run_times": ["r²SCAN and HSE06 on the channel's crystal in our DFT code (8 atoms): 26 s on 16 vCPUs (Intel Xeon).", "melt, quench and vibrations of the glass with PET-MAD, 6 runs (110 atoms): 2,308 to 2,383 s each on 4 vCPUs (AMD EPYC).", "r²SCAN relaxation of the glass in our DFT code, 6 runs (110 atoms): 135 to 1,179 s each on 16 vCPUs (AMD EPYC, Intel Xeon).", "levels of the glass in our DFT code, once with HSE06 and twice with dielectric-dependent PBE0, 6 runs (110 atoms): 240 to 661 s each on 16 vCPUs (AMD EPYC).", "melt and quench of the insulator on the channel with PET-MAD, 10 runs (225 atoms): 544 to 1,402 s each on 16 vCPUs (AMD EPYC, Intel Xeon).", "r²SCAN relaxation of the stack in our DFT code, 10 runs (225 atoms): 125 to 581 s each on 16 vCPUs (AMD EPYC, Intel Xeon)."]}